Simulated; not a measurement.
{"formula": "Y3GaS6", "space_group": "Cmc2_1", "property": "point defect", "of": {"defect": "Y vacancy", "site": ["Y", "8b", 0.185, 0.4002, 0.0875]}, "method": {"name": "HSE06 supercell at one k-point, with the atoms held where r²SCAN left them after a search in PBEsol, and corrected for its size", "program": "VASP 6.6.1, with our DFT code for the band gap and the permittivities, and pydefect 0.10.1 for the correction", "known_error": "This sort of defect wasn't checked systematically, but donors' levels deeper than 0.1 eV were 0.3 eV from measured ones on average, and anion vacancies' 0.5 eV."}, "notes": ["At a charge of −1 or above, the vacancy's holes can bond the anions around it in many ways. So further starting structures brought those anions together, or moved one towards the empty site. The most promising new structures, if any, were also relaxed in r²SCAN, and count where it finds them clearly lower. A still lower one isn't ruled out.", "Only the nearest neighbours are listed, so longer bonds may be left out.", "The remaining notes are on the crystal's structure and ground state.", "The gap in r²SCAN is typically 20 to 30% too narrow, by our tests."], "caution": "Some of these results are doubtful; see the notes after them.", "values": {"host_band_gap_eV": 3.1, "stable_charges": [3, 1, -1, -3], "further_charges_may_be_stable": true, "transition_levels": [{"charges": "+3/+1", "above_valence_band_eV": null, "below_conduction_band_eV": null}, {"charges": "+1/-1", "above_valence_band_eV": 1.16, "below_conduction_band_eV": 1.93}, {"charges": "-1/-3", "above_valence_band_eV": 1.75, "below_conduction_band_eV": 1.34}]}, "structure": {"cell": {"a": 10.694, "b": 13.287, "c": 6.451}, "sites": [["Y", "4a", 0, 0.0984, 0], ["Y", "8b", 0.185, 0.4002, 0.0875], ["Ga", "4a", 0, 0.2996, 0.6251], ["S", "4a", 0, 0.2832, 0.2758], ["S", "4a", 0, 0.459, 0.7691], ["S", "8b", 0.1626, 0.03, 0.2928], ["S", "8b", 0.1647, 0.2331, 0.8025]], "relaxed_in": "r²SCAN", "starting_structure": "a calculated one from the Materials Project"}, "ground_state": {"method": "r²SCAN", "program": "our DFT code", "energy_above_hull_meV_per_atom": 0, "magnetic_order": "none"}, "notes_on_the_results": {"notes": ["Charges from +3 to −3 were calculated, in a supercell of 60 atoms whose images lie 10.7 Å apart. There, at one mean-value k-point, away from Γ, VASP relaxed 65 defect structures with PBEsol, and then, with r²SCAN, the best at each charge that the defect held. A relaxation stops, often at its first step in the second functional, once it is predicted to gain under 4 meV more in the first or 8 meV in the second, and that gain is counted. One that runs out of steps may have up to 50 meV left. The size correction (after Kumagai and Oba) uses a static permittivity of 12.3 to 13.3 by axis. Of two sites it is on the one that is lowest at a charge of −3, by 0.74 eV in PBEsol. Its other charges were started only there, and on another site its levels may differ.", "VASP then ran HSE06 on eight of the defect's structures and on the perfect cell, with the atoms held. Those are the states that were stable in r²SCAN or might become so, and the hybrid hasn't tested any other charge. The valence-band top is the perfect cell's highest level, moved by r²SCAN's step from its k-point to the true top, and the gap of 3.1 eV is HSE06's by our DFT code.", "A hybrid can put a charge's structures and spins in another order than r²SCAN does, and tends to favour bonds between anions. So any other one that r²SCAN had relaxed was to be repeated too, if by r²SCAN's differences of energy it would come within 0.2 eV of being stable in HSE06, or within 0.8 eV where it has more such bonds than r²SCAN's choice. That added one run, at a charge of +1, but that changes none of the stable states.", "As the Fermi level rises through the gap, the defect's charge goes from +3 to +1, then −1, then −3. (+1/−1) lies 1.16 eV above the valence-band top and 1.93 eV below the conduction-band bottom. It takes more than one electron at once (negative U), and there the charge 0 lies 0.51 eV higher. (−1/−3) lies 1.75 eV above the valence-band top and 1.34 eV below the conduction-band bottom. It takes more than one electron at once (negative U), and there the charge −2 lies 0.38 eV higher.", "At a charge of −3, its 7 nearest S (at first 2.67 to 2.96 Å away) move by up to 0.2 Å outwards. At a charge of −1, its 7 nearest S (at first 2.67 to 2.96 Å away) move by up to 0.2 Å outwards and 0.7 Å inwards, and two S have formed a bond of 2.09 Å. At a charge of +1, one S atom nearby moves 2.2 Å, into the empty site, and then has 2 S at 2.06 to 2.10 Å. At a charge of +3, one S atom nearby moves 1.4 Å towards the site, and then has 2 S at 2.08 Å, while one other S atom moves 0.8 Å, and 5 atoms have between them formed 3 S–S bonds of 2.07 to 2.12 Å.", "The study in r²SCAN has these doubts, which the hybrid hasn't tested. With the Fermi level at the valence-band top, Ga on Y's site and a distant vacancy of Ga together cost 0.7 eV less, so there this vacancy may turn into such a pair.", "HSE06 often makes so wide a gap too narrow, by a few tenths of an eV or, in the widest, by over 2 eV, so levels may lie further from one edge or both than is given, and one just inside the true gap may be missed.", "At one or more charges, the potentials at the distant atoms, on which the correction for the supercell's size is aligned, disagree among themselves. So that correction is unusually uncertain there, and the values that it's likeliest to spoil aren't given."]}, "run_times": {"this_property": ["Our DFT code, r²SCAN single point (20 atoms, 24 k-points): 18 s on 4 vCPUs (AMD EPYC).", "Our DFT code, HSE06 single point with band energies (20 atoms, 36 k-points, bands at 3 k-points): 2.4 min on 32 vCPUs (AMD EPYC).", "Our DFT code, r²SCAN single point with band energies (20 atoms, 54 k-points, bands at 4 k-points): 39 s on 4 vCPUs (AMD EPYC).", "Our DFT code, r²SCAN DFPT Γ-point phonons, permittivity and Born charges with their ground state (20 atoms, 48 k-points, further k-points of its own for the field's response): 91 s on 16 vCPUs (AMD EPYC).", "pydefect, finite-size charge corrections, 85 runs: 1 to 4 s each on 4 vCPUs, summing to 3.2 min.", "Its runs, timed or not, include those on the perfect crystal, and the semilocal search for the defect's structures."]}}